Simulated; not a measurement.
{"formula": "RbIn2PuBr6", "space_group": "R3", "property": "magnetic ordering temperature, exchange couplings and magnons", "method": {"name": "r²SCAN+U (U = 1 eV on Pu) fit to collinear orders' energies, with a classical Monte Carlo", "program": "The DFT code and UppASD 6.0.2", "known_error": "Our tests had too few crystals with such spins to give its error."}, "notes": ["These values belong to the calculated collinear order, which may well not be the real one, and another order would have others.", "The couplings are from the energies of collinear orders, with the relaxed crystal held. 10 runs were made, in cells of up to 40 atoms. The k-meshes have 8 to 18 points. The order's distortion, which is averaged out of the structure, is left out of these runs too. It lowers the calculated order, so the model can understate that order's stability and its ordering temperature.", "The remaining notes are on the crystal's structure and ground state.", "r²SCAN+U can choose the wrong magnetic order, or give one to a crystal that really has none."], "caution": "Some of these results are doubtful; see the notes after them.", "values": {"curie_temperature_K": null}, "structure": {"cell": {"a": 8.281, "c": 20.549}, "sites": [["Rb", "3a", 0, 0, 0], ["In", "3a", 0, 0, 0.2085], ["In", "3a", 0, 0, 0.7207], ["Pu", "3a", 0, 0, 0.515], ["Br", "9b", 0.0653, 0.348, 0.1089], ["Br", "9b", 0.0706, 0.6778, 0.2736]], "relaxed_in": "r²SCAN+U (U = 1 eV on Pu)", "starting_structure": "a calculated one from the Alexandria database"}, "ground_state": {"method": "r²SCAN+U", "program": "dft", "energy_above_hull_meV_per_atom": 37, "magnetic_order": "ferromagnetic", "kind_of_order_is_decided_in_this_method": false}, "notes_on_the_results": {"notes": ["The fit is too poor for any of the figures below to be given as a value. Such a misfit comes from couplings of more than two spins, from orbitals that are filled differently in different orders, or from longer couplings than could be fitted.", "They are fitted to E = −Σ J e·e over pairs of unit vectors, so a positive J favours parallel spins. There are 2 couplings, out to 8.4 Å, which take in those of longer bonds. Of the couplings, 1 is too small to tell from none, and taken as none. The fit misses the energies by 0.01 meV per spin, where those energies span 0.04 meV per spin. The spins are Pu 5.0 μB, by the orders' net moments. Spin–orbit coupling is left out, and the functional describes the f moments of Pu badly, so what follows may be far from the truth.", "No coupling reaches 0.01 meV, so its spins are as good as free, and there are no values.", "The remaining notes are on the crystal's structure and ground state.", "The ground state's moments on plutonium are the spins alone, without the orbital moments that spin–orbit coupling brings. The real moments on plutonium, and their order, may be quite different, or they may vanish.", "The magnetic order is undecided, since the lowest states are too close to rank with confidence. The spins lie 8.2 Å or more apart and hardly couple, so they would be paramagnetic at all but the lowest temperatures.", "The gap depends on the order: in r²SCAN+U and on the same k-points, another state, with opposed spins and no net moment, has a gap that is 0.06 eV wider.", "An order of the f orbitals strains the crystal by up to 0.9% and shifts atoms by up to 0.05 Å, which is averaged out in the structure that is given."]}, "run_times": {"this_property": ["r²SCAN+U single point, 8 runs (spin-polarised): from 43 s (20 atoms, 12 k-points) to 5.5 min (40 atoms, 8 k-points) on 16 vCPUs (Intel Xeon), summing to 22 min.", "r²SCAN+U single point, 2 runs (20 atoms, 16 k-points, spin-polarised): 1.9 to 10 min each on 4 vCPUs.", "Together these used 6.7 vCPU-hours."]}}